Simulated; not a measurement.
{"formula": "CaSn3S4", "space_group": "Cmmm", "property": "relaxed structure and formation energy", "method": {"name": "r²SCAN", "program": "dft", "known_error": "On compounds other than oxides and halides in our tests, it missed measured formation enthalpies by 0.06 eV per atom and volumes by 1.6% on average. Its competing phases and elements may have used any of our builds. Put on one zero, their energies agreed within 0.13 meV per atom in nine of ten, but about one magnetic run in fifty ended in another state."}, "notes": ["A learned potential took the relaxation's first steps, and DFT finished it. No distortion of lower symmetry was looked for, except any that an order of spins or orbitals brings, so the crystal may be unstable against one.", "The values with spin–orbit coupling rest on a further run, with no atom moved. All the others leave it out.", "The hull is built from a list of measured and predicted phases of these elements, in the same method. Most of those were relaxed by a learned potential and then loosely by DFT, which in a few left the potential's cell as it was.", "A label such as Sn1 counts that element's sites, in the structure's order.", "The formation energy is relative to fcc Ca, grey Sn and orthorhombic S₈."], "caution": "Some of these results are doubtful; see the notes after them.", "structure": {"cell": {"a": 8.225, "b": 11.605, "c": 4.094}, "sites": [["Ca", "2a", 0, 0, 0], ["Sn", "2b", 0.5, 0, 0], ["Sn", "4f", 0.25, 0.25, 0.5], ["S", "4h", 0.2432, 0, 0.5], ["S", "4i", 0, 0.2466, 0]], "relaxed_in": "r²SCAN", "before_relaxation": {"source": "a calculated one from the Alexandria database", "space_group": "Cmmm", "cell": {"a": 8.262, "b": 11.655, "c": 4.112}, "sites": [["Ca", "2a", 0, 0, 0], ["Sn", "2b", 0.5, 0, 0], ["Sn", "4f", 0.25, 0.25, 0.5], ["S", "4h", 0.243, 0, 0.5], ["S", "4i", 0, 0.2466, 0]]}}, "values": {"formation_energy_eV_per_atom": -0.886, "energy_above_hull_meV_per_atom": 95, "cohesive_energy_eV_per_atom": 3.85, "band_gap_eV": 0.0, "states_at_fermi_level_per_eV_per_atom": 0.003, "unenhanced_sommerfeld_coefficient_mJ_per_K2_per_mol_of_atoms": 0.008, "density_g_per_cm3": 4.46, "volume_Å3_per_atom": 24.42, "magnetic_order": "none", "formation_energy_with_spin_orbit_eV_per_atom": -0.876, "band_gap_with_spin_orbit_eV": 0.0, "states_at_fermi_level_with_spin_orbit_per_eV_per_atom": 0.003, "dimensions_of_bonding": 3, "is_polar": false, "nearest_neighbours_Å": {"Ca–S": 2.86, "Sn–S": 2.9}, "neighbours": {"Ca": "6 S at 2.86 Å [CaS₆ octahedron]", "Sn1": "6 S at 2.94 Å [SnS₆ octahedron]", "Sn2": "6 S at 2.90 Å [SnS₆ octahedron]", "S1": "2 Ca at 2.86 Å and 4 Sn (2 at 2.90 and 2 at 2.94 Å)", "S2": "1 Ca at 2.86 Å and 5 Sn (4 at 2.90 and 1 at 2.94 Å)"}, "lowest_mixture_of_other_formulas": [{"formula": "SnS", "space_group": "Pnma", "share_of_atoms": 0.75, "formation_energy_eV_per_atom": -0.488, "structure_is_from": "the Materials Project"}, {"formula": "CaS", "space_group": "Fm-3m", "share_of_atoms": 0.25, "formation_energy_eV_per_atom": -2.461, "structure_is_from": "the Materials Project"}], "energy_above_that_mixture_meV_per_atom": 95}, "notes_on_the_results": {"notes": ["The states at the Fermi level are averaged over about 0.1 eV. The mesh of k-points doesn't resolve so few, so they and the Sommerfeld coefficient are only rough.", "Through its 6 S, Ca shares edges with 2 Ca and 10 Sn, and corners with 6 Sn. Through its 6 S, Sn1 shares edges with 2 Ca and 10 Sn, and corners with 6 Ca. Through its 6 S, Sn2 shares edges with 4 Ca and 8 Sn, and corners with 6 Sn (Sn–S–Sn 178°).", "Another structure of this formula, one from OQMD in space group Pm, lies 37 meV per atom below the crystal. That structure has a formation energy of −0.923 eV per atom and 24.6 Å³ per atom, and is listed with 8 atoms in its primitive cell. On its own mesh of k-points, that structure's gap is 1.0 eV in r²SCAN (a full calculation, which looks between those k-points, may find it up to 1 eV narrower, or closed).", "No moments survive from a start with parallel spins.", "It has no gap, as the valence and conduction bands overlap, by at least 0.06 eV.", "With spin–orbit coupling any gap is at most 0.05 eV.", "Its bands, in r²SCAN, touch or overlap only slightly, and that functional can close a real gap."]}, "run_times": {"relaxation_and_ground_state": ["The learned potential PET-MAD, first guess at the structure, which DFT may not use (8 atoms): 13 s on 4 vCPUs (AMD EPYC).", "r²SCAN single point, 3 runs (8 atoms, 54 k-points): from 5 s (light settings) to 10 s (spin-polarised) on 4 vCPUs (AMD EPYC), summing to 23 s.", "r²SCAN relaxation (8 atoms, 96 k-points, 4 steps): 14 s on 4 vCPUs (AMD EPYC).", "r²SCAN relaxation (8 atoms, 224 k-points, 4 steps): 8 s on 16 vCPUs (AMD EPYC).", "r²SCAN single point with band energies, 4 runs (8 atoms, 120 k-points): from 8 s (bands at 17 k-points) to 16 s (bands at 124 k-points) on 4 vCPUs (AMD EPYC), summing to 42 s.", "r²SCAN single point with band energies (8 atoms, 120 k-points, bands at 608 k-points): 17 s on 16 vCPUs (AMD EPYC).", "r²SCAN single point with density of states (8 atoms, 96 k-points, 768-point k-mesh for the density of states): 14 s on 4 vCPUs (AMD EPYC).", "r²SCAN+SOC single point with density of states (8 atoms, 96 k-points, 768-point k-mesh for the density of states): 51 s on 16 vCPUs (AMD EPYC).", "r²SCAN+SOC single point with band energies, 2 runs (8 atoms, 96 k-points): 8 s (bands at 12 k-points) and 16 s (with a search for the band edges over many further k-points) on 16 vCPUs (AMD EPYC).", "Together these used 34 vCPU-minutes."]}}